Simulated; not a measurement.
{"formula": "KLuCoO3", "space_group": "Cmcm", "property": "magnetic ground state among collinear orders", "method": {"name": "r²SCAN+U (U = 2.3 eV on Co)", "program": "dft", "known_error": "On oxides and halides with a U in our tests, it told rightly whether a magnet has a net moment or is an antiferromagnet in 158 of 184, missed measured ordered moments by 0.3 μB on average, and gave an order to 10 of 11 that really have none. Its competing phases and elements may have used any of our builds. Put on one zero, their energies agreed within 0.13 meV per atom in nine of ten, but about one magnetic run in fifty ended in another state."}, "notes": ["The moments are spins alone, and a site's is that within a sphere whose radius is about 0.4 of its atom's shortest bond.", "A label such as O2 counts that element's sites, in the structure's order.", "In our tests on oxides, the gap in r²SCAN with a U missed measured ones by 0.5 eV on average, and was about as often too wide as too narrow."], "caution": "Some of these results are doubtful; see the notes after them.", "values": {"magnetic_order": "antiferromagnetic", "kind_of_order_is_decided_in_this_method": true, "net_moment_μB_per_formula_unit": 0.0, "site_moments_μB": {"Co": [2.37, -2.37], "O2": [0.07, -0.07]}, "list_of_orders": [{"order": "the ground state's order (spins opposed in all of the Co–Co pairs at 3.45 Å, all at 4.69 Å and half at 6.37 Å)", "energy_meV_per_magnetic_atom": -8.3}, {"order": "spins opposed in all of the Co–Co pairs at 3.45 Å, half at 4.69 Å and half at 6.37 Å", "energy_meV_per_magnetic_atom": -8.0}, {"order": "spins opposed in all of the Co–Co pairs at 3.45 Å, none at 4.69 Å and half at 6.37 Å", "energy_meV_per_magnetic_atom": -7.7}, {"order": "spins opposed in half of the Co–Co pairs at 3.45 Å, all at 4.69 Å and 1/4 at 6.37 Å", "energy_meV_per_magnetic_atom": -7.3}, {"order": "parallel spins", "energy_meV_per_magnetic_atom": 0}]}, "structure": {"cell": {"a": 3.453, "b": 12.22, "c": 8.942}, "sites": [["K", "4c", 0, 0.2825, 0.25], ["Lu", "4a", 0, 0, 0], ["Co", "4c", 0, 0.5548, 0.25], ["O", "4c", 0, 0.9657, 0.25], ["O", "8f", 0, 0.3892, 0.5507]], "relaxed_in": "r²SCAN+U (U = 2.3 eV on Co)", "starting_structure": "a calculated one from the Open Quantum Materials Database"}, "ground_state": {"method": "r²SCAN+U", "program": "dft", "energy_above_hull_meV_per_atom": 120}, "notes_on_the_results": {"notes": ["By their coarse meshes of k-points, the list's energies can be several meV off.", "Spins are opposed in all of the Co–Co pairs at 3.45 Å and in all at 4.67 Å. The spins form alternating (112) layers, 2.7 Å apart.", "This is the lowest state found from 11 collinear starts. The list's distances and energies, per Co, are from rougher runs with fewer k-points, on the structure relaxed from parallel spins. With the two compared states relaxed and with the full k-points, this state lies 10.0 meV per Co below parallel spins. The list leaves out further states, from −5.3 up.", "The electrons with a U may settle in several states, and this is the lowest that a search found in this cell."]}}